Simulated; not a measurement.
{"formula": "Sc5Pd2Au", "space_group": "I4/mcm", "property": "Bader charges", "method": {"name": "r²SCAN, with Bader's analysis of the density", "program": "our DFT code", "known_error": "In our tests on over 100 crystals, our DFT code's and VASP's mean charges of an element differed by 0.01 e in the median, and by about 0.3 e at most, in perchlorates, where our DFT code's match a calculation with all the electrons."}, "notes": ["Sites are numbered by element in the order of the structure's list, and are given only where an element's atoms differ by 0.05 e or more.", "A Bader charge is not an oxidation state: in a salt it's usually smaller, and in an alloy it also counts how the atoms share the space.", "Our own script averages the atoms' charges, and gives any maximum of the density on a bond between two like atoms of a non-metal or metalloid to those atoms.", "Electrons between the atoms, as in an electride, count as an atom's unless the density has a maximum there.", "The values leave out spin–orbit coupling."], "caution": "The crystal's structure or ground state is in some doubt; see the notes after the results.", "values": {"mean_charges_e": {"Sc": 1.43, "Pd": -2.08, "Au": -2.74}, "charges_of_unlike_sites_e": {"Sc1": 1.48, "Sc2": 1.42}, "mean_basin_volumes_Å3": {"Sc": 12.9, "Pd": 28.6, "Au": 37.7}, "electrons_outside_the_atoms_per_formula_unit": 0.25}, "structure": {"cell": {"a": 7.239, "c": 12.362}, "sites": [["Sc", "4c", 0, 0, 0], ["Sc", "16l", 0.1592, 0.6592, 0.1478], ["Pd", "8h", 0.3632, 0.8632, 0], ["Au", "4a", 0, 0, 0.25]], "relaxed_in": "r²SCAN", "starting_structure": "a calculated one from the Alexandria database"}, "ground_state": {"method": "r²SCAN", "program": "our DFT code", "energy_above_hull_meV_per_atom": 58, "magnetic_order": "ferromagnetic", "kind_of_order_is_decided_in_this_method": false}, "notes_on_the_results": {"notes": ["The density has maxima away from the nuclei, whose 0.25 electrons per formula unit belong to no atom.", "The remaining notes are on the crystal's structure and ground state.", "The magnetic order is undecided, since the lowest states are too close to rank with confidence. DFT often gives a metal weak moments that the real one lacks, so this one's may not be real."]}, "run_times": {"this_property": ["Our DFT code, r²SCAN single point with Bader charges (16 atoms, 288 k-points, spin-polarised): 57 s on 16 vCPUs (Intel Xeon)."]}}